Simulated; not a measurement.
{"material": "Fm-3m YSb(100) on P6/mmm NdGa₂(10-12)", "family": "joints between two conductors", "design": {"substrate": "NdGa2", "film": "YSb", "fit": 1}, "method": "One abrupt interface between two stoichiometric slabs in vacuum, at 0 K, with the film strained to the substrate. Indices are on the axes of each space group's standard setting. Each crystal was relaxed beforehand in r²SCAN+rVV10 in VASP. The learned potential PET-MAD ranked its faces and endings, and with D3 chose the arrangement, and but for magnetic metals and some other magnets set the film's thinning and inner displacements and each slab's far face, which DFT holds as they are. r²SCAN+rVV10 in our DFT code (PAW, 480 eV, dipole correction) relaxed up to 6 Å on each side of the interface, and the same atoms of each slab alone, for up to three pairs of endings. The values are those of the pair with the highest work of separation less the cost of its two cuts, which is the potential's less what the bare slabs gain in DFT.", "check_against_measurements": {"summary": "The works were compared with published values for 30 pairs. The 6 pairs of solid elements, whose values rest on estimated surface energies, were 0.27 J/m² off (root mean square), but the 24 of a metal on a carbide, nitride or boride, mostly measured as liquid drops and then raised by 28% (the median by which the solid metals' calculated surface energies exceed their liquids' measured surface tensions), were 1.3 J/m² too high on average, and their differences hardly beat predicting none (1.15 against 1.26 J/m²). The work functions of 41 faces, nearly all of elements, were 0.31 eV off, and 0.11 eV too low on average. Works between other compounds, and the distance, are unchecked. About a fifth of the library was added after this comparison: most of its magnets, ordered alloys and semimetals, every crystal of over 24 atoms, and those with Pr, Nd or a noble gas.", "properties": {"work of separation": {"bar": "missed, with an error in a change of 1.18 J/m², against a bar of 0.45 and 1.44 for predicting no change", "least_change_taken_as_resolved": "1.45 J/m²"}, "contact potential": {"bar": "missed, with an error in a change of 0.41 eV, against a bar of 0.30 and 0.82 for predicting no change", "least_change_taken_as_resolved": "0.45 eV"}}}, "warnings": ["The 4f electrons of Nd are held in the core, as for a trivalent atom, by pslibrary's PAW files with an added f projector that was set by agreement with VASP.", "Nothing tests how far the two crystals would react in time, or whether this interface could be grown. Other faces, endings or oxygen contents can give very different values."], "caution": "Some of these results are doubtful; see the notes after them.", "substrate": {"formula": "NdGa2", "space_group": "P6/mmm", "lattice_lengths_A": [4.232, 4.232, 4.293], "face": "(10-12)", "cells_in_the_ending": 1, "outer_planes_before_relaxing": "Ga, Ga at 0.6 Å, Nd at 1.2 Å, Ga at 1.9 Å", "on_the_relaxed_bare_face": "each element's outermost atom lies at a depth of 0.0 Å for Ga and 0.9 Å for Nd", "bare_work_function_eV": 4.31}, "film": {"formula": "YSb", "space_group": "Fm-3m", "lattice_lengths_A": [6.192, 6.192, 6.192], "face": "(100)", "cells_in_the_ending": 1, "outer_planes_before_relaxing": "YSb, YSb at 3.1 Å", "on_the_relaxed_bare_face": "each element's outermost atom lies at a depth of 0.0 Å for Sb and 0.3 Å for Y", "note": "The lattice lengths are the unstrained crystal's, and the bare levels the strained film's.", "bare_work_function_eV": 4.1}, "fit": "2 cells of YSb(100) on 1 of NdGa₂(10-12), with [011] along [1-210], in 35.9 Å² and 37 atoms; the film is strained by −3.0% and −3.4% in the plane and +0.7% along its normal", "values": {"work_of_separation_J_per_m2": 1.35, "shortest_distance_across_A": 2.82, "contact_potential_eV": -0.21}, "standard_errors": {"work_of_separation_J_per_m2": 0.01, "contact_potential_eV": 0.75, "shortest_distance_across_A": 0.05}, "definitions": {"work_of_separation_J_per_m2": "The energy to part the interface into two relaxed slabs, with the film still strained.", "shortest_distance_across_A": "The shortest distance between an atom of the substrate and one of the film.", "contact_potential_eV": "The film's work function less the substrate's, on the bare faces that join.", "standard_errors": "Rough allowances for tied endings, a field in a slab, charge in r²SCAN's bands or a semimetal's gap on the k-mesh. They aren't statistical, and leave out the method's own error."}, "search": ["the learned potential PET-MAD, with D3's dispersion, relaxed 32 placings of 2 pairs of endings, and has a work of separation of 1.27 J/m² for this one", "NdGa₂ ends, before relaxing and in one cell of its face, in Ga, Ga at 0.6 Å, Nd at 1.2 Å, Ga at 1.9 Å", "YSb ends, before relaxing and in one cell of its face, in YSb, YSb at 3.1 Å", "the potential has no spin, and was given La in place of Nd"], "other_endings": ["in the same DFT with NdGa₂ ending in Nd, Ga at 0.6 Å, Ga at 1.2 Å, Nd at 1.9 Å, which ranks 0.00 J/m² behind: contact potential +1.29 eV and work of separation 1.33 J/m², with a bare work function of 2.80 eV for NdGa₂ and Sb–Ga nearest across (its joined cell's furthest atom, of Sb, moved 1.40 Å; less sure, for a rearranged joined cell)", "another pair of endings ties with the first, in this ranking or in the potential's alone, so its values could have come first"], "bonding": "shortest distance across 2.82 Å (Sb–Ga, the film's atom first); contacts within 1.17 times their covalent radii and 0.7 Å of both atoms' shortest: Sb–Ga 5.6 per nm² at 2.82–2.85 Å, Y–Ga 11.1 per nm² at 3.20–3.33 Å, Sb–Nd 5.6 per nm² at 3.46 Å, Y–Nd 5.6 per nm² at 3.89 Å", "structure": {"cell_A": [[4.232, 0.0, 0.0], [0.0, 8.495, 0.0], [0.0, 0.0, 38.4]], "symbols": "Nd Ga Ga Nd Ga Ga Nd Ga Ga Nd Ga Ga Nd Ga Ga Nd Ga Ga Nd Ga Ga Y Sb Y Sb Y Sb Y Sb Y Sb Y Sb Y Sb Y Sb", "substrate_atoms": 21, "positions_from_the_learned_potential_A": [[2.1, 3.29, 7.32], [2.11, 8.43, 7.89], [4.22, 1.22, 8.1], [4.23, 6.53, 8.96], [4.22, 3.32, 9.53], [2.11, 4.4, 10.21], [2.12, 1.22, 10.92], [2.11, 6.52, 11.45], [4.22, 7.56, 12.11], [4.23, 4.34, 12.81], [4.23, 1.15, 13.43], [2.12, 2.2, 14.04], [2.12, 7.48, 14.73], [2.12, 4.33, 15.26], [0.0, 5.31, 16.06], [0.01, 2.12, 16.55], [0.0, 7.55, 17.13], [2.11, 8.35, 18.25], [2.12, 5.33, 18.45], [2.12, 2.23, 18.84], [0.01, 3.27, 19.61], [0.02, 1.41, 30.78], [2.13, 3.53, 31.08], [2.14, 3.53, 27.87], [0.02, 1.41, 27.78], [0.02, 1.41, 24.74], [2.13, 3.56, 24.86], [2.13, 3.5, 21.92], [0.01, 1.41, 21.66], [0.02, 5.66, 30.78], [2.13, 7.78, 31.08], [2.14, 7.78, 27.87], [0.02, 5.66, 27.78], [0.02, 5.67, 24.66], [2.13, 7.77, 24.64], [2.13, 7.84, 21.48], [0.01, 5.64, 21.25]], "relaxed_positions_A": [[2.1, 3.29, 7.32], [2.11, 8.43, 7.89], [4.22, 1.22, 8.1], [4.23, 6.53, 8.96], [4.22, 3.32, 9.53], [2.11, 4.4, 10.21], [2.12, 1.22, 10.92], [2.11, 6.52, 11.45], [4.22, 7.56, 12.11], [4.23, 4.34, 12.81], [4.23, 1.15, 13.43], [2.12, 2.2, 14.04], [2.11, 7.49, 14.63], [2.12, 4.31, 15.29], [0.0, 5.41, 15.9], [-0.0, 2.17, 16.44], [0.0, 7.61, 17.01], [2.12, 8.41, 18.01], [2.12, 5.35, 18.31], [2.12, 2.25, 18.72], [0.0, 3.38, 19.35], [0.0, 1.44, 30.64], [2.12, 3.56, 30.94], [2.12, 3.56, 27.73], [0.01, 1.44, 27.64], [0.01, 1.43, 24.59], [2.12, 3.57, 24.69], [2.12, 3.54, 21.75], [0.0, 1.44, 21.44], [0.0, 5.69, 30.64], [2.12, 7.81, 30.94], [2.12, 7.81, 27.73], [0.01, 5.68, 27.64], [0.01, 5.69, 24.55], [2.12, 7.8, 24.43], [2.12, 7.85, 21.29], [0.0, 5.65, 21.03]], "largest_force_eV_per_A": 0.044}, "notes_on_the_results": {"warnings": ["YSb has few states at its Fermi level, which its faces, strain or doping can therefore move, and it's calculated without spin–orbit coupling."]}, "run_times": ["structure search with the learned potential PET-MAD and D3 (37 atoms): 80 s on 16 vCPUs (Intel Xeon).", "r²SCAN+rVV10 relaxation of a slab in our DFT code, 5 runs (16 to 37 atoms): 44 to 168 s each on 16 vCPUs (AMD EPYC, Intel Xeon).", "r²SCAN+rVV10 single point of a slab in our DFT code, 5 runs (16 to 37 atoms): 68 to 345 s each on 16 vCPUs (Intel Xeon)."]}